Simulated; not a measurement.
{"material": "amorphous Si₆₄B₃₆ at 2.189 g/cm³", "family": "covalent amorphous films", "design": {"base": "B", "second": "Si", "second_percent": 64, "third": null, "third_percent": 0, "fourth": null, "fourth_percent": 0, "packing": 93}, "nominal_atomic_percent": {"B": 36.0, "Si": 64.0}, "method": "One cell of this glass, which learned potentials quenched from the melt and DFT then relaxed. One cell's values scatter about the glass's. Springs hindered gas molecules from forming while it was hot, and where there is Si they also hinder any O from bonding to C or H. The density is an input. So fast a quench leaves far more dangling bonds than a real film has, and the composition may really crystallise or unmix. VASP then calculated the cells in r²SCAN+rVV10 at one k-point, without spin. A cell counts as relaxed if no force is over 0.15 eV/Å. A learned potential proposes how the ions follow a strain or a field, and directions in which it slides are pinned. That can leave one cell's modulus a fifth too high. The moduli are Voigt's averages, an upper bound. Neighbours are counted within 0.4 Å of the sum of their covalent radii but not across four-membered rings, and their means are over the atoms other than hydrogen. The mean bond length averages each kind of bond's median, and leaves out bonds to hydrogen. The formation energy is from the elements' crystals and molecules, whose runs had their own cutoff and k-meshes, with no correction. The electrons' responses are plain r²SCAN's. The spectrum is of independent electrons on a finer mesh, with the empty bands raised by HSE06's shift. The index is at 633 nm, from ε∞ in a finite field, with that spectrum's dispersion. A defect's absorption can pull a cell's index below √ε∞.", "check_against_measurements": {"summary": "Against measurements on deposited films, at their measured densities, this method's mean error, and its root-mean-square error in a change, were: Young's modulus 15% high and 31% (9 cases, and 4 with no value); index 31% high and 76% (10 cases, and 7 with no value); dielectric constant κ 4% low and 23% (13 cases, and 1 with no value). Over amorphous materials of all sorts, they were 1% high and 2% for 50 bond lengths, and 1% high and 13% for 53 coordination numbers. The index did no better than predicting no change. No formation energy or thermal conductivity was compared.", "properties": {"Young's modulus": {"bar": "missed, with an error in a change of 31%, against a bar of 22% and 143% for predicting no change", "least_change_taken_as_resolved": "37%"}, "dielectric constant κ": {"bar": "missed, with an error in a change of 23%, against a bar of 15% and 40% for predicting no change", "least_change_taken_as_resolved": "27%"}, "mean bond length": {"bar": "missed, with an error in a change of 2.7% among films, against a bar of 2% and 22% for predicting no change", "least_change_taken_as_resolved": "4%"}, "mean coordination number": {"bar": "missed, with an error in a change of 13% (15% among films), against a bar of 10% and 69% for predicting no change", "least_change_taken_as_resolved": "17%"}}, "failed": {"refractive index": "an error in a change of 76%, against a bar of 3.5% and 18% for predicting no change"}}, "atoms_in_the_cell": {"B": 36, "Si": 64}, "density_g_per_cm3": 2.189, "youngs_modulus_gpa": 120.467, "mean_coordination": 4.44, "mean_bond_length_angstrom": 2.142, "formation_energy_ev_per_atom": 0.388, "pressure_gpa": -3.991, "bulk_modulus_gpa": 72.323, "shear_modulus_gpa": 49.275, "hse06_gap_between_levels_at_gamma_ev": 0.38, "failures": ["It gave no response to a field. The electrons didn't reach self-consistency."], "structure_from_the_learned_potential": {"cubic_cell_side_angstrom": 11.837, "positions_angstrom": {"B": [[3.279, 3.709, 1.419], [11.084, 8.208, 10.697], [11.668, 4.644, 1.318], [5.438, 8.916, 8.198], [2.512, 6.527, 2.948], [11.568, 7.421, 3.677], [5.523, 5.326, 2.806], [3.52, 8.253, 5.365], [7.533, 6.62, 4.456], [5.932, 7.594, 9.316], [4.165, 9.653, 10.48], [5.234, 1.369, 0.534], [0.175, 6.004, 0.502], [4.881, 11.559, 0.596], [8.523, 6.29, 3.184], [4.357, 10.194, 1.49], [5.647, 2.738, 11.412], [2.242, 7.082, 5.969], [6.591, 6.463, 5.876], [2.878, 7.174, 4.331], [4.399, 7.526, 8.525], [0.061, 6.462, 10.649], [6.904, 6.252, 2.82], [3.366, 9.902, 4.823], [6.109, 10.441, 1.482], [6.036, 5.666, 4.38], [5.415, 4.081, 3.996], [4.687, 2.862, 1.051], [3.777, 9.101, 8.948], [4.626, 7.854, 10.442], [1.599, 8.587, 0.736], [5.086, 11.203, 10.691], [0.503, 7.599, 11.808], [4.647, 6.667, 0.07], [4.743, 3.88, 2.415], [3.588, 10.762, 11.617]], "Si": [[8.95, 0.021, 10.896], [1.966, 10.018, 8.445], [0.864, 7.182, 2.106], [3.577, 8.611, 0.48], [2.13, 11.674, 5.526], [1.212, 5.419, 9.162], [6.787, 11.767, 0.081], [8.115, 5.511, 11.421], [3.112, 10.726, 2.988], [7.357, 9.031, 0.518], [11.714, 0.716, 5.045], [6.56, 9.907, 6.783], [6.823, 10.962, 3.279], [9.817, 7.694, 2.773], [2.043, 0.554, 7.775], [1.111, 10.293, 1.734], [2.269, 3.554, 10.204], [3.069, 6.096, 7.625], [6.207, 9.366, 10.267], [10.396, 3.826, 2.694], [0.114, 9.953, 9.946], [7.197, 1.56, 8.348], [9.624, 8.112, 9.205], [8.726, 2.14, 9.988], [3.803, 5.703, 1.739], [1.533, 11.341, 11.464], [7.104, 3.214, 4.749], [9.658, 10.5, 9.104], [0.59, 1.8, 11.44], [7.575, 3.232, 11.683], [10.065, 7.564, 6.889], [0.581, 2.232, 6.742], [5.18, 10.865, 5.057], [9.438, 11.773, 5.149], [5.286, 1.257, 9.85], [5.094, 7.674, 6.466], [10.361, 0.753, 0.764], [6.515, 3.38, 7.045], [9.009, 4.724, 4.446], [7.595, 5.411, 7.356], [9.828, 5.223, 6.647], [7.675, 6.617, 9.372], [8.054, 8.268, 5.648], [7.946, 1.227, 3.699], [1.485, 3.621, 4.93], [3.821, 0.87, 4.35], [4.164, 4.335, 11.423], [8.318, 11.494, 7.332], [1.924, 9.236, 6.241], [1.17, 5.957, 4.466], [6.573, 6.812, 0.871], [10.838, 3.112, 10.059], [0.251, 2.375, 3.406], [8.862, 2.306, 1.729], [10.6, 10.565, 1.952], [8.92, 9.86, 3.786], [4.164, 3.824, 7.137], [1.303, 3.169, 1.409], [0.101, 8.032, 5.501], [9.843, 8.77, 0.589], [10.486, 5.09, 11.357], [3.444, 2.177, 8.686], [11.468, 4.025, 7.973], [3.801, 3.211, 4.842]]}}, "structure_relaxed_by_dft": {"cubic_cell_side_angstrom": 11.837, "positions_angstrom": {"B": [[3.223, 3.702, 1.4], [11.071, 8.2, 10.672], [11.609, 4.72, 1.343], [5.37, 8.901, 8.18], [2.573, 6.477, 2.976], [11.611, 7.583, 3.629], [5.632, 5.149, 2.712], [3.59, 8.258, 5.402], [7.534, 6.565, 4.478], [5.91, 7.551, 9.375], [4.169, 9.605, 10.499], [5.259, 1.353, 0.421], [0.184, 6.047, 0.497], [4.899, 11.536, 0.597], [8.54, 6.384, 3.191], [4.363, 10.197, 1.505], [5.672, 2.74, 11.385], [2.301, 7.091, 5.965], [6.607, 6.391, 5.903], [2.973, 7.144, 4.332], [4.405, 7.47, 8.543], [0.034, 6.481, 10.652], [6.931, 6.194, 2.806], [3.444, 9.852, 4.746], [6.156, 10.448, 1.471], [6.137, 5.525, 4.333], [5.312, 4.068, 4.016], [4.589, 2.856, 0.895], [3.748, 9.039, 8.964], [4.612, 7.846, 10.516], [1.613, 8.627, 0.712], [5.096, 11.175, 10.67], [0.551, 7.66, 11.748], [4.675, 6.585, 0.064], [4.695, 3.896, 2.319], [3.592, 10.779, 11.575]], "Si": [[8.947, 0.05, 10.901], [1.97, 9.941, 8.472], [1.009, 7.307, 2.145], [3.602, 8.648, 0.485], [2.054, 11.67, 5.537], [1.182, 5.416, 9.147], [6.782, 11.756, 0.05], [8.15, 5.529, 11.418], [3.113, 10.754, 2.973], [7.368, 9.017, 0.541], [11.656, 0.749, 5.073], [6.503, 9.909, 6.789], [6.839, 10.979, 3.266], [9.831, 7.818, 2.758], [2.007, 0.506, 7.809], [1.109, 10.344, 1.714], [2.258, 3.52, 10.175], [3.067, 6.066, 7.657], [6.213, 9.292, 10.31], [10.341, 3.921, 2.701], [0.12, 9.949, 9.936], [7.184, 1.542, 8.335], [9.601, 8.13, 9.208], [8.713, 2.151, 9.965], [3.809, 5.673, 1.717], [1.542, 11.348, 11.431], [7.081, 3.223, 4.787], [9.65, 10.512, 9.111], [0.595, 1.823, 11.419], [7.58, 3.27, 11.64], [10.052, 7.567, 6.894], [0.567, 2.196, 6.8], [5.211, 10.89, 5.026], [9.399, 11.8, 5.156], [5.284, 1.206, 9.793], [5.162, 7.648, 6.484], [10.342, 0.831, 0.774], [6.493, 3.379, 7.083], [8.982, 4.761, 4.517], [7.612, 5.376, 7.411], [9.831, 5.231, 6.679], [7.682, 6.618, 9.378], [8.032, 8.27, 5.644], [7.931, 1.264, 3.683], [1.459, 3.604, 5.011], [3.783, 0.856, 4.38], [4.128, 4.38, 11.387], [8.288, 11.465, 7.331], [1.986, 9.264, 6.241], [1.227, 5.94, 4.528], [6.61, 6.795, 0.869], [10.828, 3.104, 10.039], [0.176, 2.442, 3.456], [8.836, 2.395, 1.723], [10.606, 10.622, 1.896], [8.902, 9.876, 3.789], [4.141, 3.803, 7.175], [1.229, 3.195, 1.441], [0.121, 7.979, 5.511], [9.844, 8.794, 0.564], [10.498, 5.063, 11.359], [3.441, 2.115, 8.682], [11.457, 4.019, 7.973], [3.758, 3.184, 4.916]]}}, "run_times": ["melt and quenches on learned NEPs in LAMMPS, and an anneal on PET-MAD-S 1.6, 6 runs (100 atoms): 2,131 to 3,939 s each on 4 vCPUs (AMD EPYC, Intel Xeon).", "r²SCAN+rVV10 relaxation in VASP, 6 runs (100 atoms): 269 to 835 s each on 16 vCPUs (AMD EPYC, Intel Xeon).", "r²SCAN response to a field in VASP (100 atoms): 1,363 s on 16 vCPUs (AMD EPYC).", "r²SCAN+rVV10 force constants in VASP (100 atoms): 461 s on 16 vCPUs (AMD EPYC).", "r²SCAN+rVV10 elastic constants in VASP, 6 runs (100 atoms): 443 to 701 s each on 16 vCPUs (AMD EPYC, Intel Xeon).", "HSE06 levels in VASP, 4 runs (100 atoms): 67 to 108 s each on 16 vCPUs (AMD EPYC).", "r²SCAN optical spectrum in VASP, 4 runs (100 atoms): 266 to 548 s each on 16 vCPUs (AMD EPYC, Intel Xeon).", "r²SCAN response to a field in VASP, with no result, 3 runs: 38 to 2,167 s each on 16 vCPUs (Intel Xeon)."]}